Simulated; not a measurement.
{"formula": "C28H29NO5", "space_group": "P1", "property": "effective masses", "method": {"name": "r²SCAN+rVV10 without spin–orbit coupling or phonons, as the bare bands' conductivity masses, averaged over each edge's carriers at 300 K", "program": "The DFT code and BoltzTraP2 26.3.1"}, "notes": ["A carrier's mass is the harmonic mean over directions.", "The distance to the next band is the least at one k-point, among the states within 0.1 eV of the edge.", "A density-of-states mass gives the effective density of states at 300 K, and can lie under the conductivity mass where a band isn't parabolic.", "Values are capped at 50 mₑ. A heavier mass is only rough, and the interpolation's noise can make it far too light.", "Coordinates of k are in the reciprocal axes of the conventional cell.", "The remaining notes are on the crystal's structure and ground state.", "In a crystal of molecules, the gap in r²SCAN+rVV10 was typically 35 to 45% narrower than by G₀W₀ in our tests."], "structure": {"cell": {"a": 7.778, "b": 7.864, "c": 10.815, "alpha": 74.12, "beta": 74.99, "gamma": 62.08}, "sites": [["C", "1a", 0, 0, 0], ["C", "1a", 0.0009, 0.8338, 0.8576], ["C", "1a", 0.057, 0.4991, 0.0689], ["C", "1a", 0.0635, 0.8202, 0.1119], ["C", "1a", 0.0977, 0.9274, 0.8725], ["C", "1a", 0.1044, 0.8395, 0.4003], ["C", "1a", 0.1357, 0.0027, 0.3258], ["C", "1a", 0.2029, 0.7355, 0.5085], ["C", "1a", 0.2579, 0.0602, 0.3603], ["C", "1a", 0.2791, 0.7274, 0.1171], ["C", "1a", 0.294, 0.3074, 0.8228], ["C", "1a", 0.3249, 0.7947, 0.5413], ["C", "1a", 0.3401, 0.2695, 0.9579], ["C", "1a", 0.353, 0.958, 0.4683], ["C", "1a", 0.5407, 0.4701, 0.2202], ["C", "1a", 0.5653, 0.327, 0.3467], ["C", "1a", 0.6631, 0.7269, 0.7546], ["C", "1a", 0.6611, 0.5481, 0.8175], ["C", "1a", 0.7666, 0.7462, 0.6295], ["C", "1a", 0.7663, 0.387, 0.7554], ["C", "1a", 0.8161, 0.7453, 0.2255], ["C", "1a", 0.8461, 0.5799, 0.3431], ["C", "1a", 0.8462, 0.8468, 0.977], ["C", "1a", 0.8708, 0.5856, 0.5667], ["C", "1a", 0.8721, 0.4052, 0.6315], ["C", "1a", 0.912, 0.8673, 0.2433], ["C", "1a", 0.9553, 0.7037, 0.0952], ["C", "1a", 0.9688, 0.5991, 0.4263], ["H", "1a", 0.004, 0.13, 0.0139], ["H", "1a", 0.0328, 0.7513, 0.7829], ["H", "1a", 0.0653, 0.0857, 0.2406], ["H", "1a", 0.1177, 0.479, 0.4199], ["H", "1a", 0.1367, 0.3579, 0.8237], ["H", "1a", 0.1828, 0.6086, 0.5672], ["H", "1a", 0.228, 0.9384, 0.8128], ["H", "1a", 0.2787, 0.1869, 0.3004], ["H", "1a", 0.2948, 0.161, 0.0248], ["H", "1a", 0.3416, 0.4164, 0.7587], ["H", "1a", 0.3732, 0.1727, 0.7825], ["H", "1a", 0.4004, 0.7117, 0.6248], ["H", "1a", 0.4487, 0.0023, 0.4955], ["H", "1a", 0.4773, 0.4011, 0.4287], ["H", "1a", 0.4955, 0.2242, 0.9574], ["H", "1a", 0.5229, 0.2129, 0.3472], ["H", "1a", 0.5863, 0.5828, 0.2167], ["H", "1a", 0.5824, 0.8518, 0.8036], ["H", "1a", 0.5779, 0.5357, 0.9141], ["H", "1a", 0.6238, 0.399, 0.1361], ["H", "1a", 0.7196, 0.2574, 0.36], ["H", "1a", 0.6615, 0.8276, 0.2131], ["H", "1a", 0.7032, 0.5964, 0.4004], ["H", "1a", 0.7141, 0.8334, 0.9745], ["H", "1a", 0.7664, 0.8864, 0.58], ["H", "1a", 0.7674, 0.2468, 0.8042], ["H", "1a", 0.8216, 0.0246, 0.2333], ["H", "1a", 0.9177, 0.4357, 0.3163], ["H", "1a", 0.9548, 0.2785, 0.5837], ["O", "1a", 0.2415, 0.4515, 0.0085], ["O", "1a", 0.3332, 0.5651, 0.2072], ["O", "1a", 0.3919, 0.7943, 0.0486], ["O", "1a", 0.7997, 0.0319, 0.0063], ["O", "1a", 0.9734, 0.3932, 0.0946], ["N", "1a", 0.98, 0.785, 0.3669]], "relaxed_in": "r²SCAN+rVV10", "starting_structure": "a measured one from the Crystallography Open Database"}, "values": {"electron_mass_mₑ": 14, "electron_masses_by_direction_mₑ": {"at 16° from a": 6.8, "at 26° from [1−1−1]": 28, "at 2° from [01−1]": 34}, "electron_density_of_states_mass_mₑ": 9.1, "effective_density_of_conduction_states_at_300_K_per_cm3": 6.9e+20, "conduction_bottom_at": "zone-boundary point k = (0.5, 0, 0)", "distance_to_the_next_conduction_band_eV": 0.03, "hole_mass_mₑ": 11, "hole_masses_by_direction_mₑ": {"at 2° from [110]": 5.1, "along [1−10]": 16, "normal to the ab plane": "over 50"}, "hole_density_of_states_mass_mₑ": 9.3, "effective_density_of_valence_states_at_300_K_per_cm3": 7.1e+20, "valence_top_at": "zone-boundary point k = (0, 0.5, 0)", "distance_to_the_next_valence_band_eV": 1.04}, "ground_state": {"method": "r²SCAN+rVV10", "program": "dft", "energy_above_hull_meV_per_atom": 205, "magnetic_order": "none"}, "notes_on_the_results": {"notes": ["Holes, whose edge lies at the zone-boundary point k = (0, 0.5, 0): 5.09 mₑ at 2° from [110], 16.4 along [1−10] and 170 normal to the ab plane, with a harmonic mean of 11.4. Their density-of-states mass, with all bands and valleys, is 9.30 mₑ. At the edge's own wavevector, the next band lies 1.19 eV lower. Among the states within 0.1 eV of the edge, that vertical distance falls to about 1.04 eV.", "The remaining notes are on the crystal's structure and ground state.", "Its volume ends 6% smaller than in the measured structure from which it began. The calculation leaves out thermal and zero-point expansion."], "on_the_method": {"known_error": "We have no test on crystals of molecules or on bands as narrow as its electrons' and holes', whose masses depend strongly on the functional, and whose real carriers often hop as small polarons."}}, "run_times": {"this_property": ["r²SCAN+rVV10 single point with band energies, 4 runs (63 atoms, 18 k-points): from 31 s (bands at 56 k-points) to 83 s (bands at 320 k-points) on 16 vCPUs (AMD EPYC), summing to 4.2 min.", "BoltzTraP2, band interpolation and Boltzmann transport (63 atoms, 5 bands, 318 irreducible k-points): 3 s on 4 vCPUs (Intel Xeon).", "Together these used 67 vCPU-minutes."]}}